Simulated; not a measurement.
{"formula": "YPd3S4", "space_group": "Pm-3n", "property": "vacancy", "of": {"defect": "Pd vacancy", "charge": 0}, "method": {"name": "r²SCAN supercell, relaxed in a fixed cell", "program": "dft", "known_error": "In 25 pure metals the vacancy's energy was 0.3 eV from the measured one on average and up to 1.1 eV off; no alloy or metallic compound was checked, and of magnetic compounds only two oxides, whose O vacancies were 0.3 and 0.9 eV too high."}, "notes": ["It is in a supercell of 48 atoms that repeats every 9.4 Å.", "In the compound the chemical potential of Pd is at most its element's, and wherever it is lower, the vacancy costs less by as much."], "caution": "Some of these results are doubtful; see the notes after them.", "values": {"formation_energy_with_its_atom_put_in_its_element_eV": 0.67, "the_same_with_no_atom_moved_eV": 0.88, "element_as": "fcc Pd (space group Fm-3m, ferromagnetic in r²SCAN, unlike the real metal; the moments lower that metal by about 10 meV per Pd atom)", "change_of_net_moment_muB": 0.0}, "structure": {"cell": {"a": 6.672}, "sites": [["Y", "2a", 0, 0, 0], ["Pd", "6c", 0.25, 0, 0.5], ["S", "8e", 0.25, 0.25, 0.25]], "relaxed_in": "r²SCAN", "starting_structure": "a calculated one from the Materials Project"}, "ground_state": {"method": "r²SCAN", "program": "dft", "energy_above_hull_meV_per_atom": 4, "magnetic_order": "none"}, "notes_on_the_results": {"notes": ["The energy with no atom moved is rough, since it adds the gain by relaxing as found on the relaxation's coarser k-points.", "Relaxing moves the nearest atoms: 4 S by 0.03 Å outwards.", "The final run's finer k-points raised the vacancy's energy by 0.10 eV, which is included. A learned potential (PET-OMat) gave DFT its first guess, and found no other low minimum by pushing the atoms around this vacancy."]}, "run_times": {"this_property": ["The learned potential PET-OMat, relaxations of a supercell with a vacancy (47 atoms, 1 defect position): 40 s on 16 vCPUs (AMD EPYC).", "r²SCAN relaxation in a fixed cell, 2 runs (18 k-points, 4 steps): 16 s (48 atoms) and 30 s (47 atoms) on 16 vCPUs (AMD EPYC).", "r²SCAN single point, 4 runs (47 atoms): from 22 s (18 k-points) to 69 s (144 k-points) on 16 vCPUs (AMD EPYC), summing to 2.9 min.", "r²SCAN single point, 2 runs (16 atoms): 9 s (54 k-points) and 20 s (432 k-points) on 4 vCPUs (AMD EPYC).", "Together these used 71 vCPU-minutes.", "Its runs, timed or not, include those on the perfect crystal, but not any shared ones behind its element's energy."]}}